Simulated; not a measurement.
{"formula": "InGa7As8", "space_group": "F-43m", "property": "point defect", "of": {"defect": "Si on Ga's site", "site": ["Ga", "24g", 0.0001, 0.25, 0.25]}, "method": {"name": "HSE06 supercell at one k-point, with the atoms held where r²SCAN left them after a search in PBEsol, and corrected for its size", "program": "VASP 6.6.1, with our DFT code for the band gap and the permittivities, and pydefect 0.10.1 for the correction", "known_error": "Twenty donors' levels were 0.13 eV from measured ones on average, but the eight deeper than 0.1 eV were 0.3 off and the worst 1.2."}, "notes": ["A DX centre isn't ruled out, since the search has missed that deep state of charge −1 in other such donors. Only the nearest neighbours are listed, so longer bonds may be left out.", "A shallow level's depth isn't the hybrid's own, since the model takes its mass and permittivity from the study in r²SCAN."], "caution": "Some of these results are doubtful; see the notes after them.", "structure": {"cell": {"a": 11.448}, "sites": [["In", "4a", 0, 0, 0], ["Ga", "4b", 0.5, 0.5, 0.5], ["Ga", "24g", 0.0001, 0.25, 0.25], ["As", "16e", 0.1298, 0.1298, 0.1298], ["As", "16e", 0.625, 0.625, 0.625]], "relaxed_in": "r²SCAN", "starting_structure": "an ordered model of a disordered alloy, made by putting other elements into a structure from the Materials Project or the Crystallography Open Database and relaxing it with the learned potential PET-OMat"}, "values": {"host_band_gap_eV": 1.05, "stable_charges": [1, 0], "further_charges_may_be_stable": true, "transition_levels": [{"charges": "+1/0", "above_valence_band_eV": 1.05, "below_conduction_band_eV": 0.0, "kind": "shallow donor"}]}, "ground_state": {"method": "r²SCAN", "program": "our DFT code", "energy_above_hull_meV_per_atom": 14, "magnetic_order": "none"}, "notes_on_the_results": {"notes": ["Charges from +1 to −1 were calculated, in a supercell of 64 atoms whose images lie 11.4 Å apart. There, at one mean-value k-point, away from Γ, VASP relaxed eleven defect structures with PBEsol, and then, with r²SCAN, the best at each charge that the defect held. A relaxation stops, often at its first step in the second functional, once it is predicted to gain under 4 meV more in the first or 8 meV in the second, and that gain is counted. One that runs out of steps may have up to 50 meV left. The size correction (after Kumagai and Oba) uses a static permittivity of 14.1. Of two sites it is on the one that is lowest at a charge of +1, by 0.09 eV in PBEsol. Its other charges were started only there, and on another site its levels may differ.", "VASP then ran HSE06 on two of the defect's structures and on the perfect cell, with the atoms held. Those are the states that were stable in r²SCAN or might become so, and the hybrid hasn't tested any other charge. The valence-band top is the perfect cell's highest level, moved by r²SCAN's step from its k-point to the true top, and the gap of 1.1 eV is HSE06's by our DFT code.", "As the Fermi level rises through the gap, the defect's charge goes from +1 to 0. (+1/0) is shallow: no deeper state of its electron was found, and a hydrogen-like model with a calculated band mass of 0.069 free-electron masses binds it by under 0.01 eV. No negative state was found to be stable in the gap.", "Counting from the valence-band top, the study from r²SCAN's energies, in the same gap, has (+1/0) shallow, under 0.01 eV from the conduction-band bottom by a hydrogen-like model.", "At a charge of +1, it has 4 As at 2.39 to 2.42 Å, where Ga had 4 As at 2.45 to 2.48 Å.", "In HSE06 some of the charge is in a band at a charge of 0, so that state is left out.", "These further numbers aren't settled. A state at a charge of 0 isn't counted, since some of the charge is in a band. If it is counted, then by HSE06's own states, at +1 and 0, (+1/0) lies 0.43 eV inside the conduction band. The energy of so spread an electron depends on the cell. At its one k-point, the perfect crystal's lowest empty level lies 0.73 eV above the conduction-band bottom, and the electron gains up to 0.09 eV by exchange with itself.", "The remaining notes are on the crystal's structure and ground state.", "At its size, the gap in r²SCAN is typically 20 to 40% too narrow, by our tests, and can be under half the real one."]}, "run_times": {"this_property": ["Our DFT code, r²SCAN single point (16 atoms, 3×3×3 k-mesh): 6 s on 4 vCPUs (AMD EPYC).", "Our DFT code, HSE06 single point (16 atoms, 4×4×4 k-mesh): 68 s on 16 vCPUs (AMD EPYC).", "Our DFT code, r²SCAN single point with band energies (16 atoms, 4×4×4 k-mesh, bands at 4 k-points): 10 s on 4 vCPUs (AMD EPYC).", "Our DFT code, r²SCAN DFPT Γ-point phonons, permittivity and Born charges with their ground state (16 atoms, 5×5×5 k-mesh, 5×5×5 k-mesh for the density and further k-points of its own for the field's response): 1.9 min on 16 vCPUs (AMD EPYC).", "pydefect, finite-size charge corrections, 11 runs: 2 to 4 s each on 4 vCPUs (AMD EPYC), summing to 31 s.", "Its runs, timed or not, include those on the perfect crystal, and the semilocal search for the defect's structures."]}}